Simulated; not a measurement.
{"formula": "CdCl2", "space_group": "R-3m", "property": "relaxed structure and ground state", "method": {"name": "r²SCAN", "program": "dft", "in_general": "The crystal is relaxed with density functional theory in a plane-wave PAW code, using r²SCAN, a meta-GGA functional, with spin. DFT starts from a learned potential's guess (PET-MAD or PET-OMat) where that lies near the starting structure, and from the starting structure too where the guess goes far. A few collinear magnetic orders are tried wherever a moment survives, and the relaxation keeps the starting symmetry unless such an order lowers it. All this is at 0 K, for perfectly ordered crystals, without zero-point energy, spin–orbit coupling, a Hubbard U or long-range dispersion forces."}, "values": {"volume_Å3_per_atom": 26.14, "density_g_per_cm3": 3.88, "formation_energy_eV_per_atom": -1.378, "cohesive_energy_eV_per_atom": 2.6, "band_gap_eV": 4.23, "least_direct_gap_eV": 4.34, "magnetic_order": "none"}, "structure": {"cell": {"a": 3.86, "c": 18.235}, "sites": [["Cd", "3a", 0, 0, 0], ["Cl", "6c", 0, 0, 0.2549]], "relaxed_in": "r²SCAN", "starting_structure": "a measured one from the Crystallography Open Database", "before_relaxation": {"space_group": "R-3m", "cell": {"a": 3.853, "c": 17.458}, "sites": [["Cd", "3a", 0, 0, 0], ["Cl", "6c", 0, 0, 0.25]]}}, "measured": ["Measured at an unlisted temperature: a = 3.853 Å and c = 17.458 Å (Zeitschrift für Kristallographie 74, 546, 1930; COD 1011332). Cells that old were often given in kX units, and so may be 0.2% too short. The relaxed volume is 4.8% larger. In the measured cell, the relaxed fractional coordinates put every atom within 0.09 Å of its measured place."], "notes_on_the_results": {"notes": ["Relaxed CdCl₂: space group R-3m, 3 atoms in the primitive cell, 26.14 Å³ per atom, 3.88 g/cm³", "Neighbours: Cd has 6 Cl at 2.65 Å [CdCl₆ octahedron, angles 86 to 94°]. Cl has 3 Cd at 2.65 Å. The shortest Cd–Cd distance is 3.86 Å.", "The strongest bonds, judged by their lengths, form layers, and the shortest contact between those is Cl–Cl at 3.91 Å.", "Formation energy: −1.378 eV per atom, from hcp Cd (space group P6_3/mmc) and Cl₂ molecules.", "Magnetism: no moments survive from a start with parallel spins.", "Band gap (r²SCAN): 4.23 eV, indirect, from the zone-boundary point k = (0, 0.5, 1) to Γ. The least direct gap is 4.34 eV, at Γ. Here k is in the reciprocal axes of the conventional cell."]}, "run_times": {"this_calculation": ["r²SCAN single point (3 atoms, 108 k-points, spin-polarised): 6 s on 4 vCPUs (AMD EPYC).", "r²SCAN relaxation, 2 runs (3 atoms): 7 s (500 k-points, 2 steps) and 13 s (108 k-points, 7 steps) on 4 vCPUs (AMD EPYC).", "r²SCAN single point with band energies, 2 runs (3 atoms, 108 k-points): 2 s (bands at 35 k-points) and 3 s (bands at 98 k-points) on 4 vCPUs (AMD EPYC).", "Together these used 2.1 vCPU-minutes."]}}